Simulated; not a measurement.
{"property": "XPS core-level shifts at a defect", "host": "4H-SiC", "formula": "SiC", "space_group": "P6_3mc", "defect": "B on a site of C next to F on a site of C", "symbol": "B_C–F_C(0)", "charge": 0, "series": ["Core-level shifts of F in 4H-SiC", "Core-level shifts of B in 4H-SiC", "Core-level shifts of the host's atoms around a guest on a site of C next to F on a site of C in 4H-SiC"], "method": "Every value is calculated by DFT, and not measured, in the plane-wave PAW program VASP 6.6.1. The cell has 160 sites, on a lattice from r²SCAN in our DFT code, with one mean-value k-point, a cutoff of 410 eV and the PAW files B_GW, C, F and Si_GW. The start is the lowest state of this charge in an earlier search of many sites, shapes and spins, in r²SCAN and HSE06. Its relaxation is in the meta-GGA r²SCAN, as a closed shell. That state's bonds, charges and core levels are used to choose at most three atoms, within 5.5 Å of the defect. On that structure, r²SCAN, the screened hybrid HSE06 and the GGA PBEsol give each one's binding energy as the difference of two total energies (ΔSCF), without and with a whole core hole. Its electron leaves the cell, the valence electrons relax, and the atoms and the other core electrons are held. The hole has no spin, and there is no spin–orbit coupling. Such an energy holds a constant of the PAW file, so only its shift is given, from a reference in the same supercell. Our own code aligns each cell with the perfect one by its far atoms' core levels, and takes out the potential of a charged defect's images, as Kumagai and Oba's point charges (Phys. Rev. B 89, 195205) in the crystal's calculated static permittivity. Bader charges are from critic2, with the smooth valence density summed in the whole density's basins, so they can differ from all-electron ones. The warm-ups start from neutral atoms' density, which in a charged cell draws a harmless warning from VASP's mixer (BRMIX).", "definitions": "A positive shift is to a higher binding energy. It's that between two peaks of one sample, with one Fermi level, in the limit of few defects. A defect that moves the Fermi level also moves all the peaks together, which isn't counted. A charged defect's own potential is counted, with no screening by free carriers or by a nearby defect of the other sign. The initial-state part is from the Kohn–Sham core level in the ground state, and the screening part is the rest, which is negative where the electrons screen the hole better than at the reference. The final state is the one that an SCF with a closed shell reached, and there are no satellites, widths or intensities. Few atoms lie beside a dilute defect, so a shift doesn't show that its peak could be seen. A small v is a vacancy.", "lab_check": "This method missed its lab check, whose mark was a mean miss of 25%. On 36 shifts of a host's atom with one or two known bonds changed, r²SCAN's mean miss was 0.63 eV, or 56% of the measured shifts' mean size (59% in HSE06 and 52% in PBEsol). Of the 34 that were measured at 0.3 eV or more, it gave 33 the right sign and 1 almost no shift, but it gave the smaller shift of Si–H in silicon the wrong sign. All are lines of O, C, Si, Ge or As, so no metal's line was checked, and none was measured at a lone defect in a bulk crystal. They are of the same bond at a surface, at an interface or in a film, where its strain, screening and charge differ. Our shift was too large in 13 of the 14 where our defect was charged (mostly O–H), and too small in 15 of the 22 where it was neutral. On 6 shifts between two forms of a guest, mostly in heavily doped or implanted samples, r²SCAN's mean miss was 2.55 eV (89%), with every sign right. Most of that miss is from two shifts in SiO₂ between forms of opposite charge, which it made about 2.5 times too large.", "known_error": "In our tests in r²SCAN, a cell about twice as large moved 35 shifts at 16 charged defects by a mean 0.02 eV (1.5% of their mean size) and at most 0.08, and 12 shifts at 6 neutral ones by a mean 0.04 eV (6%) and at most 0.15, at a deep defect in silicon. A cutoff of 600 eV with harder PAW files for the light elements moved 20 shifts by a mean 0.01 eV (0.7%). Like atoms' core levels in the perfect cells differ by up to 0.04 eV, and mostly by under 0.01, so a shift of under 0.1 eV means little. Searching 61 defects again, with three times the random moves, found a lower state at 7 of their 183 stable charges (4%).", "notes": ["In our test on one pair of gas molecules, the frozen core of this PAW file for B made the B 1s shift 7% larger than all-electron ΔSCF's in PySCF.", "In our tests on a few gas molecules, the frozen core of this PAW file for Si made Si 2p shifts about 10% larger than all-electron ΔSCF's in PySCF with bonds to F or Cl, and about 20% with bonds to O."], "lines": [{"line": "F 1s", "atom": "F1", "which": "the defect's own F", "neighbours_in_r²SCAN": "2 Si at 1.78 to 1.79 Å", "Bader_charge_in_r²SCAN_e": -0.99, "against": "the line of F_C(+1) in the same crystal", "shift_eV": {"r²SCAN": -0.34, "HSE06": -0.35, "PBEsol": -0.34}, "agreement_between_methods": "The three methods agree on the sign. They span 0.01 eV, or 3% of their mean size.", "parts_in_r²SCAN_eV": {"initial_state": -0.39, "screening": 0.05}, "alignment_and_images_included_in_r²SCAN_eV": -0.34, "reference_sites_in_r²SCAN": [{"neighbours": "2 Si at 1.79 to 1.80 Å", "Bader_charge_e": -0.99}]}, {"line": "B 1s", "atom": "B2", "which": "the defect's own B", "neighbours_in_r²SCAN": "4 Si at 1.92 to 1.97 Å", "Bader_charge_in_r²SCAN_e": -2.42, "against": "the line of B_Si(-1) in the same crystal", "shift_eV": {"r²SCAN": -3.13, "HSE06": -3.15, "PBEsol": -2.85}, "agreement_between_methods": "The three methods agree on the sign. They span 0.30 eV, or 10% of their mean size.", "parts_in_r²SCAN_eV": {"initial_state": -2.82, "screening": -0.31}, "alignment_and_images_included_in_r²SCAN_eV": 0.4, "reference_sites_in_r²SCAN": [{"neighbours": "4 C at 1.77 to 1.78 Å", "Bader_charge_e": 1.7}]}, {"line": "Si 2p", "atom": "Si8", "which": "the Si whose bonds the defect changes most, or one of several such, which is on or near a site of its own, 2.0 Å from the nearest part of the defect", "neighbours_in_r²SCAN": "2 C at 1.88 Å and 1 B at 1.97 Å", "Bader_charge_in_r²SCAN_e": 1.88, "against": "the line of Si on the same kind of site in the perfect crystal", "shift_eV": {"r²SCAN": -1.13, "HSE06": -1.07, "PBEsol": -0.98}, "shift_from_the_mean_line_of_all_its_sites_eV": {"r²SCAN": -1.11, "HSE06": -1.05, "PBEsol": -0.95}, "agreement_between_methods": "The three methods agree on the sign. They span 0.15 eV, or 14% of their mean size.", "parts_in_r²SCAN_eV": {"initial_state": -0.63, "screening": -0.5}, "alignment_and_images_included_in_r²SCAN_eV": -0.01, "reference_sites_in_r²SCAN": [{"share": 0.5, "neighbours": "4 C at 1.88 to 1.89 Å", "Bader_charge_e": 2.74, "shift_from_the_mean_eV": -0.02}, {"is_this_atom's": true, "share": 0.5, "neighbours": "4 C at 1.89 to 1.90 Å", "Bader_charge_e": 2.73, "shift_from_the_mean_eV": 0.02}]}], "structure_in_r²SCAN": {"shape": "One F lies 0.89 Å from a 4-fold site of C, with 2 Si at 1.78 to 1.79 Å. One B lies on a 4-fold site of C, with 4 Si at 1.92 to 1.97 Å. Those two atoms are 3.05 Å apart. The site of C that holds F is of kind 2 of 2, which has 4 Si at 1.89 Å in the perfect crystal. The site of C that holds B is of kind 2 of 2, which has 4 Si at 1.89 Å in the perfect crystal.", "largest_force_eV_per_Å": 0.02, "triplet_above_the_closed_shell_at_this_structure_and_k_point_eV": 2.41, "nearest_and_most_shifted_atoms": {"columns": "atom, x, y and z (Å from the defect's middle), Bader charge (e), and initial-state shift (eV; B 1s, C 1s, F 1s and Si 2p) from its own site in the perfect crystal, or for one of the defect's own atoms from its reference", "rows": ["F1 0.415 1.441 -0.277 -0.99 -0.39", "B2 -0.415 -1.440 0.277 -2.42 -2.82", "Si3 0.942 1.122 -1.949 +2.81 +1.10", "Si4 -0.754 2.096 0.903 +2.78 +1.13", "Si5 -2.058 -0.661 0.905 +2.54 -0.66", "Si6 -0.499 -1.560 -1.644 +2.56 -0.64", "Si7 -0.474 -3.306 0.896 +2.50 -0.59", "Si8 1.228 -0.631 1.005 +1.88 -0.63", "Si9 2.622 1.792 0.997 +1.96 -0.05", "C10 1.009 2.907 -2.323 -2.75 +0.11", "C11 -0.554 3.793 0.251 -2.74 +0.16", "C12 -0.569 0.204 -2.358 -2.75 -0.08", "C13 -2.147 1.124 0.247 -2.75 -0.04", "Si14 -0.540 3.776 -1.655 +2.74 +0.20", "Si15 -2.088 1.092 -1.655 +2.74 +0.12", "C16 2.658 -1.599 0.272 -2.74 -0.14", "C17 2.530 0.218 -2.219 -2.72 +0.52", "C18 -0.495 1.958 2.744 -2.71 +0.57"]}, "references": {"B_Si(-1)": "One B lies on a 4-fold site of Si, with 4 C at 1.77 to 1.78 Å. The site of Si that holds B is of kind 2 of 2, which has 4 C at 1.89 to 1.90 Å in the perfect crystal.", "F_C(+1)": "One F lies 0.86 Å from a 4-fold site of C, with 2 Si at 1.79 to 1.80 Å. The site of C that holds F is of kind 2 of 2, which has 4 Si at 1.89 Å in the perfect crystal."}, "primitive_cell_Å": ["3.0779 0.0000 0.0000", "-1.5390 2.6655 0.0000", "0.0000 0.0000 10.0772"], "supercell_matrix": [[0, 4, 0], [2, -1, -1], [-5, -2, 0]], "nearest_image_Å": 12.3}, "run_times": ["r²SCAN relaxation in VASP, with core levels and a triplet's single point, 3 runs (160 atoms): 277 to 634 s each on 16 vCPUs (AMD EPYC).", "r²SCAN relaxation of the perfect cell in VASP, with core levels and Bader charges (160 atoms): 369 s on 16 vCPUs (AMD EPYC).", "r²SCAN single point in VASP, and its Bader charges in critic2, 4 runs (160 atoms): 179 to 260 s each on 16 vCPUs (AMD EPYC).", "r²SCAN single points without a core hole and with each, in VASP, from a semilocal warm-up, 5 runs (160 atoms): 339 to 752 s each on 16 vCPUs (AMD EPYC, Intel Xeon).", "HSE06 single point without a core hole, in VASP, from a semilocal warm-up, 4 runs (160 atoms): 336 to 695 s each on 16 vCPUs (AMD EPYC, Intel Xeon).", "HSE06 single point with a core hole, in VASP, from a semilocal warm-up, 9 runs (160 atoms): 397 to 755 s each on 16 vCPUs (AMD EPYC).", "PBEsol single points without a core hole and with each, in VASP, from a semilocal warm-up, 5 runs (160 atoms): 191 to 350 s each on 16 vCPUs (AMD EPYC).", "PBEsol single point without a core hole, in VASP, from a semilocal warm-up (160 atoms): 72 s on 16 vCPUs (AMD EPYC)."]}